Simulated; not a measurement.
{"material": "amorphous Hf₈₉Si₆Ta₅ oxide", "nominal_atomic_percent": {"Hf": 29.42, "O": 66.94, "Si": 1.98, "Ta": 1.65}, "how_its_cells_were_made": "The learned potential PET-MAD-S 1.6 cooled 6 melts of about 100 atoms (starting temperature 4300 to 4400 K) at 94 to 290 K/ps, with its pressure corrected to DFT's, to 45% of their starting temperature, and then to 300 K in a few ps. VASP, in r²SCAN+rVV10 without spin, then relaxed each glass's atoms and volume at 0 K. Springs kept the hot anions from pairing. So fast a quench leaves more disorder than a real glass has, and the composition may really crystallise or unmix.", "cell": "Number 4 of 6. One cell's values scatter about the glass's.", "atoms_in_the_cell": {"Hf": 30, "O": 66, "Si": 3}, "structure": {"method": "A learned potential's quench, last relaxed in r²SCAN+rVV10 by our DFT code.", "cubic_cell_side_angstrom": 10.691, "positions_angstrom": {"Hf": [[1.8, 8.95, 4.38], [5.76, 1.86, 2.49], [5.54, 5.88, 7.91], [10.37, 8.73, 8.58], [7.7, 6.78, 0.06], [7.25, 9.19, 8.28], [3.11, 2.91, 7.2], [6.98, 3.29, 10.11], [5.21, 7.89, 4.45], [4.09, 4.49, 4.78], [8.95, 8.64, 5.01], [2.06, 10.37, 9.46], [9.48, 5.44, 3.11], [3.24, 8.12, 7.47], [10.62, 0.7, 6.29], [10.66, 2.72, 0.8], [1.42, 2.9, 4.29], [2.05, 5.59, 1.75], [1.91, 0.39, 1.9], [3.24, 2.69, 0.03], [9.06, 0.78, 3.24], [0.75, 5.88, 5.84], [9.31, 5.64, 8.26], [3.69, 0.5, 5.18], [1.97, 5.57, 9.19], [4.03, 7.89, 0.4], [5.27, 5.12, 2.03], [5.11, 0.73, 8.68], [10.13, 8.43, 1.48], [6.92, 1.29, 5.63]], "O": [[6.8, 7.34, 8.86], [2.1, 0.49, 3.95], [7.95, 4.99, 4.32], [2.9, 9.68, 0.53], [9.29, 1.68, 7.39], [8.76, 10.35, 9.05], [0.37, 6.63, 2.08], [6.52, 3.55, 1.34], [3.45, 2.55, 4.9], [2.09, 7.11, 4.93], [8.03, 8.84, 0.55], [0.25, 4.74, 8.75], [2.03, 4.23, 5.97], [3.86, 1.42, 1.73], [2.69, 4.69, 3.43], [1.59, 1.35, 0.04], [9.54, 3.8, 1.92], [3.86, 9.3, 4.04], [3.72, 6.85, 2.08], [6.3, 10.4, 7.07], [5.46, 0.75, 4.29], [9.93, 6.96, 4.62], [5.24, 5.99, 3.95], [0.52, 10.61, 8.1], [1.67, 8.44, 8.69], [1.11, 9.22, 2.5], [5.8, 4.49, 9.19], [3.13, 1.43, 8.83], [0.17, 9.54, 5.41], [1.49, 2.5, 2.32], [5.25, 3.55, 3.44], [4.91, 7.46, 6.39], [5.83, 6.46, 0.64], [7.41, 5.6, 6.98], [6.25, 10.12, 9.89], [8.6, 6.74, 1.82], [4.15, 6.99, 9.06], [3.05, 3.92, 8.97], [8.24, 4.96, 9.93], [1.65, 1.71, 6.34], [7.02, 8.42, 4.6], [9.2, 9.41, 3.06], [1.4, 4.17, 0.35], [8.77, 8.76, 7.07], [0.28, 4.59, 4.17], [3.82, 4.38, 0.99], [7.51, 1.93, 3.7], [9.58, 4.62, 6.44], [2.24, 6.76, 0.08], [2.76, 9.67, 6.23], [7.1, 1.73, 8.7], [2.28, 6.3, 7.36], [10.41, 1.74, 4.46], [4.56, 4.47, 6.74], [3.93, 9.7, 8.68], [8.56, 0.12, 5.24], [9.13, 2.24, 10.07], [10.51, 7.01, 7.33], [7.25, 3.15, 6.11], [10.38, 0.87, 1.74], [5.48, 9.01, 1.4], [7.11, 0.48, 1.57], [9.42, 7.27, 9.65], [4.7, 1.57, 6.82], [5.15, 2.11, 10.23], [0.2, 9.34, 10.55]], "Si": [[8.03, 4.54, 5.86], [6.72, 9.81, 0.77], [8.69, 1.28, 8.82]]}}, "density": {"method": "The volume that VASP's r²SCAN+rVV10 gave after the learned potential's quench.", "known_error": "It was 4% from the measured density (root mean square) in 45 oxide glasses and dense films.", "g_per_cm3": 8.83}, "thermal_conductivity": {"method": "Calculated by the harmonic theory of Allen and Feldman, in r²SCAN+rVV10 without spin, by our plane-wave PAW DFT code. That relaxed the cell's atoms again at its volume, to 0.003 eV/Å, and found its force constants by perturbation theory, at 500 eV and Γ. They were interpolated to 4×4×4 wavevectors, with the long-ranged forces of the Born charges. A mode's diffusivity sums its couplings to the others by the heat flux, and we gave that sum's delta function a Gaussian's standard deviation of 1.2 meV, which is four spacings of the lower half of the modes. The modes have Bose–Einstein statistics, and the structure is frozen at every temperature. Anharmonicity, the long free paths of sound waves, any electrons' heat and a film's interfaces are left out.", "known_error": "It usually reads low, and it failed its check on films. For about 55 bulk oxide glasses at room temperature, it gave a median 0.8 of the measured value, and 0.65 to 1.1 for eight in ten. About a quarter of those were measured as diffusivities, which we multiplied by our own heat capacities. For 19 oxide and nitride films the median was 0.8 too, but that range was 0.5 to 1.6, and it predicted the changes between one laboratory's films no better than assuming none. In–Zn and In–Ga–Zn oxides read 0.45 to 0.75, and no oxide of Hf or Zr could be checked. Other temperatures are nearly unchecked, and the cold values can be much lower still, as Si₃N₄'s was at 100 K.", "cautions": ["Some of these results are doubtful; see the notes after them."], "at_300_k_w_per_m_k": 0.822, "along_x_y_and_z_at_300_k_w_per_m_k": [0.806, 0.824, 0.836], "by_temperature_w_per_m_k": {"100 K": 0.408, "150 K": 0.559, "200 K": 0.675, "250 K": 0.76, "300 K": 0.822, "400 K": 0.9, "500 K": 0.944, "600 K": 0.971}, "notes_on_the_results": {"cautions": ["In this cell, some interpolated modes away from Γ are imaginary, and are left out."]}}, "dielectric_response": {"method": "Perturbation theory in r²SCAN+rVV10 by our DFT code, on a shifted 2×2×2 mesh, with the ions' part from the harmonic modes at Γ. One soft mode can dominate that part in a cell.", "known_error": "These weren't themselves checked against measurements. In 356 oxide cells both constants were a median 2% above those of a method in VASP, whose static constant erred by about 25% against measured oxides. That one was 1.6 to 1.8 times too high for five of nine films with much La or Zr, and only 0.4 to 0.6 of the four highest measured constants, those of Nb₂O₅, SrTa₂O₆, LaLuO₃ and a bismuth borate.", "electronic_dielectric_constant": 4.19, "static_dielectric_constant": 19.4, "mean_born_charges_e": {"Hf": 4.98, "O": -2.43, "Si": 3.61}}, "notes_on_the_results": {"remarks": ["1 of the 6 melts showed Bragg peaks at first, and ended amorphous only when cooled again, faster."]}, "run_times": ["r²SCAN+rVV10 relaxation, perturbation theory with a field and Allen–Feldman sums in our DFT code (99 atoms): 733 s on 16 vCPUs (AMD EPYC)."]}